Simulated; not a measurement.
{"material": "amorphous SiO₂/largely crystalline HfO₂ with an oxide layer of 75% Ti and 25% In", "family": "dipole layers between amorphous silica and largely crystalline hafnia", "design": {"dopant": "In", "codopant": "Ti", "share": 75}, "added_cations_1e14_per_cm2": {"In": 1.81, "Ti": 5.44}, "method": "Learned potentials made this structure. NEP89 quenched the two films, and PET-MAD relaxed them, and then, with every mass set to 25 u, melted the middle of the stack at 5000 K, held it at 3200 K for 4.5 ps, cooled it to 1400 K in 9 ps and then to 100 K, and relaxed it. r²SCAN at 500 eV (PAW, Γ point, dipole correction) then relaxed it for up to 12 steps, towards 0.12 eV/Å. Atoms tagged 0 stayed where the potentials put them, and those tagged 2 moved as one body. The undoped stacks' and crystalline oxides' values were calculated beforehand in the DFT code, with the same PAW files. A threshold shift is the vacuum step of a blank, which is the same stack with a layer of HfO₂, less this stack's.", "check_against_measurements": "This method missed its check: for six elements, differences between mean shifts were 0.32 V off, where 0.25 was allowed and predicting no change gives 0.44. That supports a large change's direction, and not its size. The other quantities are unchecked. No measured shift was compared for In. Measured with Ti alone, in other stacks: about +0.25 V for 1 nm of its oxide (Maeng et al., Applied Physics Letters 96, 082905, 2010).", "limits": "There is no silicon channel, gate metal or fixed charge, and the layer was put at the interface by hand. The potentials have no explicit long-range electrostatics. PET-MAD's energies favour large dipoles more than r²SCAN's do, so it probably exaggerates differences between layers. The slab's free faces can set its gap. The melt's height is fixed by an assumed volume for each oxide, which the added thickness mostly repeats.", "note": "This is one small glass. Its step scatters from glass to glass by 0.6 to 1.2 V, depending on the layer, so only the mean of many is a prediction. A state's shares are as the DFT code divides it among the atoms, and another division would give other shares.", "zero_of_the_shifts": "The blank only adds HfO₂ to HfO₂, which should shift nothing, yet its vacuum step lies 0.26 ± 0.05 V from that of the stack with no layer, for an unknown cause. So the zero of these shifts is unsure by about that much, and those from the blank were mostly more negative than the measured ones. This layer's mean shift is negative from the blank and positive from the stack with no layer, so the calculation doesn't show which way it moves a threshold.", "threshold_shift_of_all_cells_V": {"mean": -0.133, "standard_error": 0.06, "cells": 127, "mean_from_the_stack_with_no_layer": 0.128}, "r2SCAN": {"vacuum_step_hafnia_less_silica_eV": -1.618, "slab_gap_eV": 3.368, "highest_filled_state_shares": {"Si": 0.0, "O": 0.96, "Hf": 0.03, "Ti": 0.01, "In": 0.0}, "lowest_empty_state_shares": {"Si": 0.01, "O": 0.19, "Hf": 0.02, "Ti": 0.78, "In": 0.0}, "threshold_shift_V": -0.076, "largest_force_left_eV_per_angstrom": 0.06, "dopants": {"In": {"effective_coordination_number": 5.43, "oxygen_bond_angstrom": 2.184, "share_of_its_oxygens_on_Si": 0.0, "share_of_its_oxygens_on_Hf": 1.0}, "Ti": {"effective_coordination_number": 4.62, "oxygen_bond_angstrom": 1.881, "share_of_its_oxygens_on_Si": 0.31, "share_of_its_oxygens_on_Hf": 0.69}}, "Si_O_Si_bridges": 43, "oxygens_on_one_Si": 10, "O_O_bonds": 0}, "structure_from_the_learned_potentials": {"cell_angstrom": [10.5, 10.5, 29.0], "elements": "Si O O O O O Si O O O O O Si Si O Si O O O Si O O O Si O Si Si Si O O Si Si O Si Si Si O O O Si Si O Si O O Si O O O O O Si O Si O O O O Si O Si O Si O O O O O O O O O O O O O O O Hf Hf O O O O O Hf Hf Hf Hf O O O O O O O Hf O Hf Hf O Hf O Hf Hf O O O O O Hf O O O O O O Hf O O O Hf O O Hf Hf O Hf O O Hf O Hf Hf O Hf O O O O O O Hf Hf O Ti Ti O O Ti Ti Ti O Ti O In In O O O O O O O O O O", "tags": "11011111001111111000010010000111011000100000100000101010101000101110011111122212122121211121221121222221222111211212211212111112221221221112221111111111111111111111111", "positions_angstrom": [[9.936, 1.601, 11.759], [0.138, 0.94, 15.071], [5.498, 1.942, 7.804], [6.111, 6.315, 10.846], [5.74, 1.864, 11.439], [3.94, 7.76, 9.902], [2.645, 6.92, 9.408], [2.512, 10.235, 14.252], [8.62, 5.064, 6.704], [3.021, 6.167, 8.01], [3.753, 0.241, 12.001], [7.283, 3.933, 11.247], [5.425, 7.782, 10.586], [7.127, 2.481, 11.96], [2.584, 5.325, 13.095], [9.65, 6.448, 12.915], [4.178, 3.794, 14.523], [2.45, 4.68, 5.801], [6.457, 4.384, 8.033], [3.416, 8.642, 6.265], [3.221, 0.674, 7.444], [8.165, 5.712, 9.305], [1.993, 8.897, 7.061], [6.089, 3.212, 6.981], [5.289, 0.056, 14.287], [8.752, 9.887, 7.326], [2.376, 6.126, 6.495], [6.188, 8.374, 7.816], [5.011, 3.895, 5.978], [3.694, 1.638, 9.884], [2.093, 6.586, 12.236], [4.144, 1.694, 11.427], [9.232, 0.253, 6.026], [7.518, 5.474, 10.779], [0.081, 3.688, 13.991], [0.744, 7.982, 7.587], [3.233, 3.182, 7.796], [9.786, 8.64, 7.498], [1.223, 7.681, 9.118], [7.53, 5.58, 7.82], [8.826, 3.444, 6.605], [0.48, 1.343, 7.644], [0.002, 1.269, 6.084], [3.533, 9.895, 5.234], [2.354, 6.053, 10.731], [3.462, 3.5, 6.197], [7.404, 2.807, 6.134], [4.726, 8.61, 7.198], [8.807, 0.345, 8.645], [3.287, 2.171, 5.29], [1.626, 3.226, 14.109], [3.953, 1.818, 8.345], [0.342, 0.445, 12.525], [2.821, 0.724, 5.838], [0.536, 7.059, 12.323], [9.991, 2.781, 5.677], [3.386, 2.916, 12.161], [9.069, 2.975, 8.147], [2.989, 3.805, 13.465], [6.768, 6.92, 7.398], [9.789, 1.638, 8.704], [0.836, 6.633, 6.657], [0.916, 0.012, 14.015], [7.237, 9.408, 7.152], [5.37, 8.556, 12.008], [10.416, 1.782, 10.206], [10.041, 2.951, 12.649], [3.229, 7.18, 5.584], [1.272, 0.677, 5.323], [5.656, 1.613, 16.066], [10.236, 5.241, 13.792], [6.274, 8.551, 9.427], [0.917, 5.417, 19.941], [8.924, 5.319, 20.084], [8.956, 3.359, 18.024], [9.979, 5.386, 23.716], [1.922, 5.392, 23.755], [7.49, 3.644, 21.947], [10.114, 0.29, 19.608], [0.774, 0.137, 23.336], [8.036, 10.328, 14.026], [10.016, 3.636, 21.759], [1.923, 8.886, 23.756], [3.15, 0.088, 18.446], [4.724, 5.398, 23.697], [7.574, 8.764, 18.305], [3.354, 8.891, 22.221], [10.25, 3.691, 19.652], [2.297, 5.49, 18.466], [3.596, 8.788, 20.088], [4.725, 1.897, 23.699], [0.88, 1.921, 20.005], [10.016, 7.138, 21.759], [4.765, 7.143, 21.739], [8.798, 2.02, 20.103], [6.168, 8.892, 19.879], [8.607, 5.394, 22.243], [6.13, 5.363, 19.725], [8.606, 1.894, 22.243], [0.774, 7.139, 23.338], [7.492, 7.146, 21.948], [6.015, 0.146, 23.331], [4.724, 8.895, 23.695], [2.261, 2.016, 18.389], [0.776, 3.638, 23.338], [2.236, 0.138, 21.938], [4.764, 3.641, 21.743], [3.212, 1.826, 16.54], [3.666, 7.15, 18.206], [3.603, 5.374, 20.091], [6.016, 3.645, 23.33], [8.747, 6.995, 18.151], [5.516, 9.986, 17.626], [7.164, 5.396, 23.76], [3.631, 2.028, 20.009], [2.238, 3.641, 21.941], [9.979, 8.894, 23.715], [2.246, 7.996, 15.067], [6.152, 1.672, 19.653], [1.926, 1.887, 23.755], [6.216, 7.255, 17.87], [6.016, 7.146, 23.328], [3.778, 3.877, 18.034], [2.416, 9.164, 16.688], [5.075, 7.122, 19.676], [4.838, 3.384, 16.324], [0.896, 9.209, 19.525], [3.356, 1.89, 22.224], [7.167, 1.897, 23.765], [7.488, 0.147, 21.949], [5.067, 3.608, 19.653], [7.164, 8.897, 23.761], [3.354, 5.393, 22.223], [4.887, 0.014, 19.57], [2.236, 7.141, 21.936], [8.606, 8.896, 22.242], [8.912, 8.818, 20.026], [0.397, 1.087, 17.758], [8.199, 8.888, 16.356], [4.763, 0.144, 21.742], [9.984, 1.888, 23.712], [10.014, 0.134, 21.756], [10.123, 7.072, 19.618], [4.158, 0.04, 16.217], [2.843, 7.858, 12.978], [6.939, 1.107, 14.756], [7.666, 1.973, 18.507], [1.148, 7.176, 18.187], [8.108, 1.507, 16.291], [4.265, 9.463, 13.153], [2.36, 8.724, 18.531], [8.924, 8.964, 14.782], [1.205, 3.767, 18.078], [9.86, 1.931, 16.397], [6.383, 3.382, 17.989], [7.438, 5.32, 18.005], [4.808, 6.834, 16.314], [9.925, 3.442, 15.433], [8.343, 0.215, 18.461], [2.699, 6.314, 15.964], [7.046, 2.499, 13.602], [8.78, 7.416, 13.865], [8.655, 6.043, 11.745], [5.942, 5.145, 16.263], [8.32, 1.432, 11.59], [4.28, 8.474, 15.109], [0.372, 8.986, 14.498]]}, "structure_after_r2SCAN": {"cell_angstrom": [10.5, 10.5, 29.0], "elements": "Si O O O O O Si O O O O O Si Si O Si O O O Si O O O Si O Si Si Si O O Si Si O Si Si Si O O O Si Si O Si O O Si O O O O O Si O Si O O O O Si O Si O Si O O O O O O O O O O O O O O O Hf Hf O O O O O Hf Hf Hf Hf O O O O O O O Hf O Hf Hf O Hf O Hf Hf O O O O O Hf O O O O O O Hf O O O Hf O O Hf Hf O Hf O O Hf O Hf Hf O Hf O O O O O O Hf Hf O Ti Ti O O Ti Ti Ti O Ti O In In O O O O O O O O O O", "tags": "11011111001111111000010010000111011000100000100000101010101000101110011111122212122121211121221121222221222111211212211212111112221221221112221111111111111111111111111", "positions_angstrom": [[9.79, 1.575, 11.734], [-0.075, 0.906, 15.062], [5.498, 1.942, 7.804], [6.028, 6.224, 10.785], [5.573, 1.631, 11.484], [3.874, 7.708, 9.932], [2.594, 6.887, 9.402], [2.248, 10.135, 14.225], [8.62, 5.064, 6.704], [3.021, 6.167, 8.01], [3.526, 0.024, 11.877], [7.027, 3.776, 11.079], [5.373, 7.701, 10.562], [6.953, 2.359, 11.872], [2.376, 5.133, 12.974], [9.472, 6.282, 12.932], [3.932, 3.705, 14.535], [2.45, 4.68, 5.801], [6.457, 4.384, 8.033], [3.416, 8.642, 6.265], [3.221, 0.674, 7.444], [8.14, 5.674, 9.323], [1.993, 8.897, 7.061], [6.089, 3.212, 6.981], [5.036, -0.117, 14.158], [8.752, 9.887, 7.326], [2.376, 6.126, 6.495], [6.188, 8.374, 7.816], [5.011, 3.895, 5.978], [3.616, 1.635, 9.867], [1.9, 6.428, 12.168], [3.97, 1.51, 11.427], [9.232, 0.253, 6.026], [7.396, 5.325, 10.732], [-0.136, 3.591, 14.046], [0.744, 7.982, 7.587], [3.233, 3.182, 7.796], [9.786, 8.64, 7.498], [1.2, 7.686, 9.118], [7.53, 5.58, 7.82], [8.826, 3.444, 6.605], [0.48, 1.343, 7.644], [0.002, 1.269, 6.084], [3.533, 9.895, 5.234], [2.229, 5.962, 10.662], [3.462, 3.5, 6.197], [7.404, 2.807, 6.134], [4.726, 8.61, 7.198], [8.807, 0.345, 8.645], [3.287, 2.171, 5.29], [1.409, 3.126, 14.183], [3.953, 1.818, 8.345], [0.136, 0.388, 12.503], [2.821, 0.724, 5.838], [0.337, 6.889, 12.28], [9.991, 2.781, 5.677], [3.19, 2.662, 12.246], [9.069, 2.975, 8.147], [2.758, 3.65, 13.463], [6.768, 6.92, 7.398], [9.789, 1.638, 8.704], [0.836, 6.633, 6.657], [0.648, -0.046, 14.008], [7.237, 9.408, 7.152], [5.29, 8.418, 12.016], [10.362, 1.801, 10.221], [9.857, 2.905, 12.66], [3.229, 7.18, 5.584], [1.272, 0.677, 5.323], [5.357, 1.47, 15.906], [10.105, 5.172, 13.901], [6.224, 8.513, 9.435], [0.39, 5.244, 19.863], [8.383, 5.104, 19.957], [8.568, 3.017, 17.958], [9.443, 5.2, 23.669], [1.386, 5.205, 23.708], [6.954, 3.457, 21.9], [9.644, 0.069, 19.558], [0.238, -0.05, 23.289], [7.749, 10.152, 13.842], [9.481, 3.449, 21.711], [1.387, 8.699, 23.708], [2.516, -0.131, 18.63], [4.188, 5.211, 23.65], [7.082, 8.616, 18.222], [2.819, 8.704, 22.174], [9.773, 3.499, 19.609], [1.814, 5.283, 18.416], [3.087, 8.535, 20.048], [4.189, 1.711, 23.652], [0.36, 1.717, 19.971], [9.48, 6.951, 21.712], [4.229, 6.956, 21.691], [8.276, 1.827, 20.093], [5.657, 8.744, 19.816], [8.071, 5.207, 22.196], [5.604, 5.216, 19.702], [8.071, 1.707, 22.196], [0.239, 6.952, 23.29], [6.956, 6.959, 21.9], [5.479, -0.041, 23.283], [4.188, 8.708, 23.648], [1.779, 1.767, 18.347], [0.24, 3.451, 23.29], [1.7, -0.049, 21.89], [4.228, 3.454, 21.695], [2.939, 1.596, 16.61], [3.186, 6.941, 18.135], [3.072, 5.18, 20.052], [5.481, 3.458, 23.283], [8.287, 6.888, 18.095], [5.002, 9.875, 17.588], [6.628, 5.209, 23.713], [3.116, 1.903, 19.954], [1.703, 3.454, 21.893], [9.444, 8.707, 23.668], [1.911, 7.913, 14.975], [5.622, 1.493, 19.629], [1.39, 1.7, 23.708], [5.728, 7.125, 17.828], [5.481, 6.959, 23.28], [3.368, 3.795, 17.944], [2.122, 9.006, 16.649], [4.568, 6.975, 19.635], [4.523, 3.214, 16.329], [0.338, 8.929, 19.468], [2.82, 1.704, 22.176], [6.631, 1.71, 23.718], [6.952, -0.04, 21.902], [4.552, 3.463, 19.62], [6.628, 8.71, 23.714], [2.819, 5.206, 22.176], [4.352, -0.16, 19.536], [1.7, 6.954, 21.889], [8.07, 8.71, 22.194], [8.376, 8.664, 19.979], [-0.032, 0.811, 17.725], [7.741, 8.759, 16.253], [4.227, -0.043, 21.695], [9.448, 1.701, 23.664], [9.479, -0.053, 21.709], [9.671, 6.955, 19.544], [3.893, -0.095, 15.997], [2.631, 7.715, 12.9], [6.676, 0.97, 14.585], [7.186, 1.77, 18.559], [0.68, 6.974, 18.093], [7.822, 1.253, 16.048], [4.043, 9.249, 13.043], [1.898, 8.52, 18.452], [8.587, 8.847, 14.72], [0.751, 3.54, 18.051], [9.477, 1.805, 16.394], [5.975, 3.22, 18.007], [6.984, 5.196, 18.043], [4.385, 6.639, 16.241], [9.6, 3.324, 15.429], [7.873, 0.062, 18.365], [2.32, 6.204, 15.785], [6.901, 2.419, 13.514], [8.566, 7.29, 13.806], [8.491, 5.717, 11.822], [5.6, 4.992, 16.272], [8.191, 1.372, 11.494], [3.974, 8.342, 15.027], [0.061, 8.937, 14.468]]}, "run_times": ["melt and quench of 2 cells with the learned potential PET-MAD, 64 runs (167 atoms): 2,274 to 6,223 s each on 4 vCPUs (AMD EPYC, Intel Xeon).", "r²SCAN relaxation, 128 runs (167 atoms): 106 to 886 s each on 16 vCPUs (AMD EPYC, Intel Xeon).", "HSE06 single point, 4 runs (167 atoms): 436 to 831 s each on 16 vCPUs (AMD EPYC, Intel Xeon)."]}